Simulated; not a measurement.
{"formula": "PtAs2", "space_group": "Pa-3", "property": "pair of antisites", "of": {"defect": "As and Pt on each other's sites", "charge": 0}, "method": {"name": "r²SCAN supercell, relaxed in a fixed cell", "program": "dft", "known_error": "It wasn't checked against measurement; in our tests larger cells changed it by up to 0.52 eV, and may change it by more where the two atoms aren't neighbours or leave their sites."}, "notes": ["Two nearby atoms of unlike elements, from among As and Pt, were exchanged in a supercell of 72 atoms that repeats every 10.4 Å, and all atoms were relaxed in the fixed cell.", "This functional tends to spread electrons that may really be localised, with a distortion and a deep level, and no starting structure was made to localise a single one.", "Only the neutral defect was calculated, though in a crystal with a gap a charged one may cost less.", "The values leave out spin–orbit coupling."], "caution": "The crystal's structure or ground state is in some doubt; see the notes after the results.", "structure": {"cell": {"a": 6.009}, "sites": [["Pt", "4a", 0, 0, 0], ["As", "8c", 0.384, 0.384, 0.384]], "relaxed_in": "r²SCAN", "starting_structure": "a measured one from the Crystallography Open Database"}, "values": {"energy_to_exchange_two_nearby_atoms_eV": 4.4}, "ground_state": {"method": "r²SCAN", "program": "dft", "energy_above_hull_meV_per_atom": 0, "magnetic_order": "none"}, "notes_on_the_results": {"notes": ["The pair is As–Pt (2.51 Å), whose exchange takes 4.40 eV.", "The mean distance to the atoms that were nearest to each site goes from 2.49 to 2.53 Å with Pt on As's site (2 As and 2 Pt, which end at 2.37 to 2.64 Å) and from 2.51 to 2.58 Å with As on Pt's site (1 Pt and 5 As, which end at 2.50 to 2.67 Å).", "The crystal's gap in r²SCAN is 0.36 eV, and the swap leaves 2.0 electrons in the conduction band or near it. Electrons or holes crowd the band of so small a cell, and an estimate of that, 0.11 eV, has been taken off the energy. Even so, the swap's energy can lie 0.5 eV from a lone one's.", "A learned potential (PET-OMat) gave DFT its first guess, and found no other low minimum by pushing the atoms around this pair, leaving aside any in which it goes back.", "The remaining notes are on the crystal's structure and ground state.", "In r²SCAN, a gap as narrow as this crystal's is often half the real one, or less."]}, "run_times": {"this_property": ["The learned potential PET-OMat, relaxations of a supercell with an antisite pair (72 atoms, 1 defect position): 29 s on 16 vCPUs (AMD EPYC).", "r²SCAN relaxation in a fixed cell, 2 runs (72 atoms, 9 k-points): 63 s (4 steps) and 83 s (5 steps) on 16 vCPUs (AMD EPYC).", "r²SCAN single point, 3 runs (72 atoms): from 87 s (30 k-points) to 2.0 min (9 k-points, spin-polarised) on 16 vCPUs (AMD EPYC), summing to 5.2 min.", "r²SCAN single point, 2 runs (12 atoms): 8 s (54 k-points) and 15 s (180 k-points) on 4 vCPUs (AMD EPYC).", "Together these used 2.2 vCPU-hours.", "Its runs, timed or not, include those on the perfect crystal."]}}